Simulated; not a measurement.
{"formula": "Cu2Pt(NH3)2(CN)6", "space_group": "P-3m1", "property": "relaxed structure and formation energy", "method": {"name": "r²SCAN+rVV10", "program": "dft", "known_error": "On molecular and organic crystals with hydrogen in our tests, none with a Hubbard U, it put 14 formation energies 0.1 eV per atom below their measured enthalpies, and made volumes 5% too small, on average. Its competing phases and elements may have used one too. Put on one zero, their energies agreed within 0.13 meV per atom in nine of ten, but about one magnetic run in fifty ended in another state."}, "notes": ["The values with spin–orbit coupling rest on a further run, with no atom moved. All the others leave it out.", "The hull is built from a list of measured and predicted phases of these elements, in the same method. Most of those were relaxed by a learned potential and then loosely by DFT, which in a few left the potential's cell as it was.", "In our tests the cohesive energies of 22 transition metals missed by 0.4 eV per atom on average, and a compound carries its elements' errors in proportion.", "The formation energy leaves out zero-point energy, which matters with so much hydrogen, and in our tests those of compounds rich in N–H bonds lay 0.06 to 0.19 eV per atom below their measured enthalpies.", "A label such as N1 counts that element's sites, in the structure's order.", "Our list of phases has no other structure of this formula, so none was compared.", "The gap in r²SCAN+rVV10 is typically 20 to 30% too narrow, by our tests."], "caution": "Some of these results are doubtful; see the notes after them.", "values": {"formation_energy_eV_per_atom": 0.088, "energy_above_hull_meV_per_atom": 263, "cohesive_energy_eV_per_atom": 4.83, "band_gap_eV": 2.45, "gap_is_direct": false, "least_direct_gap_eV": 2.46, "density_g_per_cm3": 2.88, "volume_Å3_per_atom": 12.83, "magnetic_order": "none", "formation_energy_with_spin_orbit_eV_per_atom": 0.086, "band_gap_with_spin_orbit_eV": 2.43, "least_direct_gap_with_spin_orbit_eV": 2.44, "dimensions_of_bonding": 2, "is_polar": false, "nearest_neighbours_Å": {"N–H": 1.02, "C–N": 1.16, "Cu–N": 1.92, "Pt–C": 2.01}, "neighbours": {"Cu": "4 N (3 at 1.92 and 1 at 2.05 Å) [CuN₄ tetrahedron]", "Pt": "6 C at 2.01 Å [PtC₆ octahedron]", "C": "1 N at 1.16 Å and 1 Pt at 2.01 Å (N–C–Pt 176°)", "N1": "3 H at 1.02 Å and 1 Cu at 2.05 Å", "N2": "1 C at 1.16 Å and 1 Cu at 1.92 Å (C–N–Cu 171°)", "H": "1 N at 1.02 Å"}, "lowest_mixture_of_other_formulas": [{"formula": "C3H6N6", "space_group": "P2_1/c", "share_of_atoms": 0.652, "formation_energy_eV_per_atom": -0.23}, {"formula": "C", "share_of_atoms": 0.13}, {"formula": "N2", "space_group": "P4_2/mnm", "share_of_atoms": 0.087, "formation_energy_eV_per_atom": -0.047, "structure_is_from": "the Materials Project"}, {"formula": "PtCu3", "space_group": "Pm-3m", "share_of_atoms": 0.087, "formation_energy_eV_per_atom": -0.152, "structure_is_from": "the Materials Project"}, {"formula": "PtCu", "space_group": "R-3m", "share_of_atoms": 0.043, "formation_energy_eV_per_atom": -0.176, "structure_is_from": "the Materials Project"}], "energy_above_that_mixture_meV_per_atom": 263}, "structure": {"cell": {"a": 7.713, "c": 5.727}, "sites": [["Cu", "2d", "1/3", "2/3", 0.4195], ["Pt", "1a", 0, 0, 0], ["C", "6i", 0.1242, 0.8758, 0.1979], ["N", "2d", "1/3", "2/3", 0.7777], ["N", "6i", 0.1992, 0.8008, 0.2988], ["H", "6i", 0.4035, 0.5965, 0.8458]], "relaxed_in": "r²SCAN+rVV10", "before_relaxation": {"source": "a calculated one from the Materials Cloud three-dimensional crystals database, as copied in the data set Massive Atomic Diversity", "space_group": "P-3m1", "cell": {"a": 7.703, "c": 6.399}, "sites": [["Cu", "2d", "1/3", "2/3", 0.371], ["Pt", "1a", 0, 0, 0], ["C", "6i", 0.124, 0.876, 0.1759], ["N", "2d", "1/3", "2/3", 0.6912], ["N", "6i", 0.1997, 0.8003, 0.2668], ["H", "6i", 0.4047, 0.5953, 0.7503]]}}, "notes_on_the_results": {"notes": ["DFT reaches this structure both by itself and after a learned potential has taken the relaxation's first steps. No distortion of lower symmetry was looked for, except any that an order of spins or orbitals brings, so the crystal may be unstable against one.", "The crystal's relaxation moved far from the starting structure.", "The strongest bonds, judged by their lengths, form layers, and the shortest contact between those is N–H at 3.02 Å. Between atoms other than H it is N–N at 3.48 Å.", "The formation energy is relative to fcc Cu, fcc Pt, graphite, N₂ molecules and H₂ molecules.", "No moments survive from a start with parallel spins.", "The band gap is indirect, from A to L. The least direct gap lies at a point near k = (0.42, 0, 0.49). Here k is in the reciprocal axes of the conventional cell."]}, "run_times": {"relaxation_and_ground_state": ["The learned potential PET-MAD, first guess at the structure, which DFT may not use (23 atoms): 17 s on 4 vCPUs (AMD EPYC).", "r²SCAN+rVV10 single point, 3 runs (23 atoms, 36 k-points): from 10 s to 21 s (spin-polarised) on 4 vCPUs (AMD EPYC), summing to 51 s.", "r²SCAN+rVV10 relaxation, 5 runs (23 atoms): from 7 s (36 k-points, 2 steps) to 14 s (36 k-points, 10 steps) on 16 vCPUs (AMD EPYC), summing to 51 s.", "r²SCAN+rVV10 single point with band energies, 3 runs (23 atoms, 36 k-points): from 8 s (bands at 53 k-points) to 9 s (bands at 60 k-points) on 16 vCPUs (AMD EPYC), summing to 25 s.", "r²SCAN+rVV10+SOC single point with band energies (23 atoms, 36 k-points, bands at 11 k-points): 15 s on 16 vCPUs (AMD EPYC).", "Together these used 29 vCPU-minutes."]}}